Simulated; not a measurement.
{"formula": "HgZnTe2", "space_group": "I-42d", "property": "band gap", "method": {"name": "HSE06, without phonons or spin–orbit coupling, but for the values that name the coupling", "program": "dft", "known_error": "In our tests on 150 semiconductors to which it gave 1 to 4 eV, HSE06 missed the measured gap by 0.3 eV on average, and was up to about 1 eV too narrow in ionic ones."}, "notes": ["The change that spin–orbit coupling makes to the gap is from HSE06 made self-consistent with it.", "In our tests on 16 gaps under 4 eV, HSE06 with the coupling was 0.2 eV narrower than measured on average, and it can be 1 eV narrower in an ionic crystal.", "The remaining notes are on the crystal's structure and ground state.", "The ground state's two gaps alone don't show whether spin–orbit coupling has inverted the bands."], "values": {"band_gap_eV": 1.05, "gap_type": "direct", "valence_top_at": "Γ", "conduction_bottom_at": "Γ", "least_direct_gap_eV": 1.05, "band_gap_with_spin_orbit_eV": 0.75, "least_direct_gap_with_spin_orbit_eV": 0.75}, "structure": {"cell": {"a": 6.314, "c": 12.511}, "sites": [["Hg", "4a", 0, 0, 0], ["Zn", "4b", 0, 0, 0.5], ["Te", "8d", 0.2759, 0.25, 0.125]], "relaxed_in": "r²SCAN+rVV10", "starting_structure": "a calculated one from the Open Quantum Materials Database"}, "ground_state": {"method": "r²SCAN+rVV10", "program": "dft", "energy_above_hull_meV_per_atom": 3, "band_gap_eV": 0.59, "band_gap_with_spin_orbit_eV": 0.34, "magnetic_order": "none"}, "run_times": {"this_property": ["HSE06 single point (8 atoms, 75 k-points): 36 s on 16 vCPUs (AMD EPYC).", "HSE06+SOC single point (8 atoms, 75 k-points): 5.0 min on 16 vCPUs (AMD EPYC).", "Together these used 89 vCPU-minutes."]}}